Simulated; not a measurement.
{"formula": "BaCaPt8B2", "space_group": "P6/mmm", "property": "electric field gradients and quadrupole couplings", "method": {"name": "r²SCAN", "program": "dft", "known_error": "These runs use's own PAW data, which differ from the ground state's."}, "notes": ["The gradients are for atoms at rest. Vzz is the tensor's principal value of largest size. A coupling is the size of eQVzz/h, for the isotope's tabulated quadrupole moment Q (Stone, IAEA, INDC(NDS)-0833, 2021). A site's number counts its element's sites in the structure's order.", "Spin–orbit coupling is left out, which can move the gradients at and beside Pt. In our tests it moved some heavy elements' by next to nothing, and Bi's in Bi₂Se₃ by over half."], "caution": "Some of these results are doubtful; see the notes after them.", "values": {"sites": {"Ba": {"Vzz_1e21_V_per_m2": 13.3, "asymmetry": 0.0, "isotope": "137Ba", "quadrupole_coupling_size_MHz": 75.9, "highest_NQR_line_MHz": 38.0}, "Ca": {"Vzz_1e21_V_per_m2": 2.64, "asymmetry": 0.0, "isotope": "43Ca", "quadrupole_coupling_size_MHz": 2.6, "highest_NQR_line_MHz": 0.558}, "Pt1": {"Vzz_1e21_V_per_m2": -14.5, "asymmetry": 0.0, "Vzz_axis": "along c"}, "Pt2": {"Vzz_1e21_V_per_m2": 20.8, "asymmetry": 0.95, "Vzz_axis": "at right angles to c"}, "B": {"Vzz_1e21_V_per_m2": -0.31, "asymmetry": 0.0, "isotope": "11B", "quadrupole_coupling_size_MHz": 0.307, "highest_NQR_line_MHz": 0.153}}}, "structure": {"cell": {"a": 5.557, "c": 7.507}, "sites": [["Ba", "1a", 0, 0, 0], ["Ca", "1b", 0, 0, 0.5], ["Pt", "2c", "1/3", "2/3", 0], ["Pt", "6i", 0.5, 0, 0.3047], ["B", "2d", "1/3", "2/3", 0.5]], "relaxed_in": "r²SCAN", "starting_structure": "a calculated one from the Open Quantum Materials Database"}, "ground_state": {"method": "r²SCAN", "program": "dft", "energy_above_hull_meV_per_atom": 0, "magnetic_order": "none"}, "notes_on_the_results": {"notes": ["By Löwdin's projections in the DFT code, Pt1's d orbitals hold 9.10 electrons, and dxy + dx²−y² − (dxz + dyz)/2 − dz² is +0.19, with z along the axis of Vzz; Pt2's d orbitals hold 8.91 electrons, and dxy + dx²−y² − (dxz + dyz)/2 − dz² is −0.21, with z along the axis of Vzz. These counts move charge from anions to cations, so they compare only between sites with like neighbours, and to about 0.03 electron. A positive imbalance makes Vzz more positive, but uneven p orbitals, which aren't counted, often outweigh it.", "The gradient at Pt1 and Pt2 is what is left of large parts that cancel.", "At Ba, Ca and B, a coarser mesh of k-points may change the gradient by up to a quarter, or by 0.04 × 10²¹ V/m² where it is small.", "We haven't compared a gradient at Pt1 and Pt2 with measurement, so the known error doesn't cover it.", "Where the asymmetry is near 1, Vzz's sign and axis say little."]}, "run_times": {"this_property": ["r²SCAN single point with electric field gradients (12 atoms, 1,296 k-points): 61 s on 4 vCPUs (Intel Xeon).", "r²SCAN single point with electric field gradients on a coarser k-mesh as a check (12 atoms, 567 k-points): 36 s on 4 vCPUs (Intel Xeon).", "r²SCAN single point (12 atoms, 567 k-points): 29 s on 4 vCPUs (AMD EPYC).", "Together these used 8.4 vCPU-minutes."]}}